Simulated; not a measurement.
{"layers_of": "O", "formula": "O", "series": "Only the coverage changes.", "face": "β-Mo₂N(001)", "about": "Part of a network of reactions for the thermal atomic layer deposition of Mo2N on itself. The slab was cut from the crystal at rev-vdW-DF2's lattice (a = 4.244, c = 7.987 Å), and is 10.3 Å thick, with its lowest 67% of atoms held and Mo and N outermost. In rev-vdW-DF2 it had the lowest surface energy of 12 endings with the film's own formula, of 8 low-index faces that aren't polar, each in its smallest cell. In rev-vdW-DF2's tests of this slab with Cl, CO and an adatom, a finer k-mesh than the energies' moved an energy of adsorption by up to 0.03 eV (1.3%), a wider cell (where the site was the same) by 0.01 eV (0.4%), and more held layers by 0.01 eV (0.6%), where the percentages are of those energies' mean size. In rev-vdW-DF2 3.5% of the bulk crystal's phonon modes are imaginary, down to 125i cm⁻¹, so it may distort, though this slab didn't. By that functional's static energies this ending would take up more N wherever the film is stable, so a lone fragment here binds to a face that would probably be partly covered. Vibrations are taken on a rigid slab, so by the reduced mass the stretch of a bond to one of its N, other than H's, can be a quarter or more too low. The film is taken to be this form of the crystal, though it may grow in another, or be amorphous.", "method": "Plane-wave PAW DFT in our DFT code. rev-vdW-DF2 made the structures and vibrations, from starts that learned potentials proposed, and r²SCAN+rVV10, optB88-vdW and RPBE are single points on those structures. optB88-vdW is close kin to rev-vdW-DF2, so their agreement shows little. RPBE has no dispersion, so it binds large fragments too weakly, to the slab and to each other. A star marks what is adsorbed. Energies are electronic, with no zero-point energy unless they say so. PET-MAD ran with D3 dispersion. The slab is Mo72N36, with its lowest 72 atoms held, in a cell of 1.08 nm² by 25 Å, with a dipole correction. Its k-mesh is 2×2 shifted for structures and 3×3 shifted for energies, which are extrapolated from a Gaussian smearing of 0.2 eV. Each energy had a search for lower electronic states. rev-vdW-DF2's also tested for a magnet, and the other methods have spin only where it found one. Each layer is the lowest that was found with every copy whole and touching the slab, and with no atom of the slab over about 1.8 Å from its site. It has to repeat with the cell, so an order that doesn't fit is missed. Copies may not come within bonding distance, of about 1.25 single bonds, except by metal, Si or B atoms, or as bare P. Nothing here tests a layer against breaking up, or against a compound of the film.", "known_errors": ["Against 9 binding energies of H, O and small molecules on Ru, Rh and Ir, derived from measurements, the mean absolute error was 0.33 eV (29% of the mean size) in rev-vdW-DF2, 0.49 (43%) in r²SCAN+rVV10, 0.33 (29%) in optB88-vdW and 0.29 (25%) in RPBE. In rev-vdW-DF2, all of them were too strong. RPBE's error is mostly that of NH₃ and two alkanes, which it binds too weakly or not at all. In rev-vdW-DF2, 7 differences between them of over 0.2 eV (0.61 on average) were 25% off, and 100% had the right sign. So rev-vdW-DF2 missed our pass mark (0.2 eV and 25%, with differences under 50% off and 85% right in sign). Trends between faces are barely tested. No measured case had a halogen, a precursor or a large ligand, or was on Mo or a compound.", "Against the 7 densest layers seen in vacuum on Ru and Rh, the mean absolute error was 0.10 of a layer (17% of the mean size) in rev-vdW-DF2, 0.14 (23%) in r²SCAN+rVV10, 0.10 (17%) in optB88-vdW and 0.08 (14%) in RPBE. Ours end where one more molecule binds by under 30 kT, partly at assumed temperatures, and Cl's and Br's were 56% and 31% too dense in rev-vdW-DF2, though slow sticking may limit the measured ones. Against 2 measured falls of binding with coverage on Ru, the mean absolute error was 0.18 eV (41% of the mean size) in rev-vdW-DF2, 0.15 (34%) in r²SCAN+rVV10, 0.18 (40%) in optB88-vdW and 0.07 (16%) in RPBE. So rev-vdW-DF2 met our pass mark (20% in the layers, and 0.2 eV and 50% in the falls). No measured case was of a large ligand, or on Mo or a compound.", "For 42 random fragments and faces, a search twice as long from another seed differed by 0.010 eV a copy on average over 216 counts (4% of their mean change with coverage), and 0.24 at worst, where no atom of the slab had moved by over 0.8 Å. Where one had, it was 0.037 eV a copy on average over 69 counts (11% of their mean change with coverage), and 0.23 at worst.", "In 54 random cases with no spin in the narrower cells, VASP's r²SCAN+rVV10 gave the changes in a copy's mean energy with coverage within 0.011 eV of this program's on average (2.4% of their mean size), and 0.05 eV at worst."], "search": "At each count the learned potential PET-MAD began 64 to 112 relaxations, of ordered and random arrangements and of changes to the lowest. Another learned potential also ranked the lowest, with short anneals. DFT relaxed up to 4 of each count, and a lower one may exist.", "reaction": "½ O2(g) → O*", "how_to_read": "A further copy's energy is the mean for those added since the row before. Structures have z from the clean slab's highest atom. Only the last listed copy vibrates, with everything else still, and it needn't be a typical one.", "clean_face_in_rev-vdW-DF2": {"sides_Å": [[12.0, 0.0], [-3.0, 9.0]], "repeats_of_its_smallest_cell": 6, "work_function_eV": 4.15, "highest_atoms_Å": "Mo 4.51 4.50 -2.17; Mo 7.51 1.50 -2.17; Mo -1.49 4.50 -2.17; Mo 1.51 1.50 -2.17; Mo 1.51 7.50 -2.16; Mo 7.51 7.50 -2.17; N 6.01 6.00 -2.27; N 9.01 3.00 -2.27; N 0.01 6.00 -2.27; N 3.01 3.00 -2.27; N 6.01 0.00 -2.26; N 0.01 0.00 -2.27; Mo 7.51 4.50 -2.06; Mo 10.51 1.50 -2.06; Mo 1.51 4.50 -2.06; Mo 4.51 1.50 -2.06; Mo 4.51 7.50 -2.06; Mo -1.49 7.50 -2.06; Mo 6.01 3.00 -0.35; Mo 9.01 0.00 -0.34; Mo 0.01 3.00 -0.35; Mo 3.01 0.00 -0.35; Mo 3.01 6.00 -0.34; Mo 9.01 6.00 -0.34; N 4.51 4.50 0.00; N 7.51 1.50 0.00; N -1.49 4.50 0.00; N 1.51 1.50 0.00; N 1.51 7.50 0.00; N 7.51 7.50 0.00; Mo 6.01 6.00 -0.27; Mo 9.01 3.00 -0.27; Mo 0.01 6.00 -0.27; Mo 3.01 3.00 -0.27; Mo 6.01 0.00 -0.27; Mo 0.01 0.00 -0.27"}, "layers": [{"copies": 1, "per_nm²": 0.9, "each_further_copy_eV": {"rev-vdW-DF2": -3.32, "r²SCAN+rVV10": -3.39, "optB88-vdW": -3.38, "RPBE": -2.82, "range": "0.57 eV, 18% of their mean size (0.07 eV without RPBE)", "signs": "agree"}, "in_rev-vdW-DF2": {"copies_by_their_bonds": {"O to 3 Mo": 1}, "bonds_to_the_slab_Å": {"O–Mo": "1.99 to 2.25"}, "mean_bader_charge_e": -1.05, "work_function_eV": 4.22, "largest_move_of_a_slab_atom_Å": 0.23, "the_last_copy's_wavenumbers_cm-1": "252 262 475", "structure_Å": "O 1.83 4.81 0.88"}}, {"copies": 4, "per_nm²": 3.7, "each_further_copy_eV": {"rev-vdW-DF2": -3.15, "r²SCAN+rVV10": -3.26, "optB88-vdW": -3.22, "RPBE": -2.61, "range": "0.65 eV, 21% of their mean size (0.11 eV without RPBE)", "signs": "agree"}, "mean_of_all_copies_eV": {"rev-vdW-DF2": -3.19, "r²SCAN+rVV10": -3.29, "optB88-vdW": -3.26, "RPBE": -2.66}, "in_rev-vdW-DF2": {"copies_by_their_bonds": {"O to 3 Mo": 2, "O to 4 Mo": 1, "O to 2 Mo": 1}, "bonds_to_the_slab_Å": {"O–Mo": "1.89 to 2.41"}, "to_the_nearest_other_copy_Å": "3.67 to 4.22", "mean_bader_charge_e": -1.06, "work_function_eV": 4.55, "largest_move_of_a_slab_atom_Å": 0.42, "the_last_copy_is_bonded": "O to 3 Mo", "the_last_copy's_wavenumbers_cm-1": "281 292 473", "structure_Å": "O 4.86 7.33 -0.09; O 6.77 4.47 1.18; O 10.21 1.21 0.91; O 4.13 1.19 0.92"}}, {"copies": 6, "per_nm²": 5.6, "each_further_copy_eV": {"rev-vdW-DF2": -3.17, "r²SCAN+rVV10": -3.35, "optB88-vdW": -3.25, "RPBE": -2.6, "range": "0.75 eV, 24% of their mean size (0.18 eV without RPBE)", "signs": "agree"}, "mean_of_all_copies_eV": {"rev-vdW-DF2": -3.19, "r²SCAN+rVV10": -3.31, "optB88-vdW": -3.26, "RPBE": -2.64}, "in_rev-vdW-DF2": {"copies_by_their_bonds": {"O to 2 Mo": 2, "O to 4 Mo": 2, "O to 3 Mo": 2}, "bonds_to_the_slab_Å": {"O–Mo": "1.88 to 2.37"}, "to_the_nearest_other_copy_Å": "3.60 to 3.83", "mean_bader_charge_e": -1.07, "work_function_eV": 4.69, "largest_move_of_a_slab_atom_Å": 0.44, "the_last_copy_is_bonded": "O to 3 Mo", "the_last_copy's_wavenumbers_cm-1": "291 306 510", "structure_Å": "O 5.30 1.55 1.17; O 4.13 7.70 -0.06; O 1.85 4.78 0.94; O 11.31 1.55 1.17; O -1.87 7.70 -0.06; O 7.85 4.78 0.94"}}, {"copies": 8, "per_nm²": 7.4, "each_further_copy_eV": {"rev-vdW-DF2": -2.72, "r²SCAN+rVV10": -2.88, "optB88-vdW": -2.86, "RPBE": -2.44, "range": "0.44 eV, 16% of their mean size (0.16 eV without RPBE)", "signs": "agree"}, "mean_of_all_copies_eV": {"rev-vdW-DF2": -3.07, "r²SCAN+rVV10": -3.2, "optB88-vdW": -3.16, "RPBE": -2.59}, "in_rev-vdW-DF2": {"copies_by_their_bonds": {"O to 1 Mo": 3, "O to 4 Mo": 2, "O to 5 Mo": 1, "O to 3 Mo": 1, "O to 2 Mo": 1}, "bonds_to_the_slab_Å": {"O–Mo": "1.69 to 2.31"}, "to_the_nearest_other_copy_Å": "2.87 to 3.87", "mean_bader_charge_e": -0.97, "work_function_eV": 5.32, "largest_move_of_a_slab_atom_Å": 0.68, "the_last_copy_is_bonded": "O to 1 Mo", "the_last_copy's_wavenumbers_cm-1": "177 183 890", "structure_Å": "O 4.80 1.13 -0.07; O 5.51 6.33 1.94; O -1.18 7.86 0.88; O 3.35 2.70 1.85; O 1.71 4.20 -0.09; O 7.11 4.70 -0.04; O 10.66 2.12 1.06; O 3.47 8.52 1.94"}}, {"copies": 10, "per_nm²": 9.3, "each_further_copy_eV": {"rev-vdW-DF2": -2.82, "r²SCAN+rVV10": -3.06, "optB88-vdW": -3.0, "RPBE": -2.56, "range": "0.50 eV, 17% of their mean size (0.24 eV without RPBE)", "signs": "agree"}, "mean_of_all_copies_eV": {"rev-vdW-DF2": -3.02, "r²SCAN+rVV10": -3.17, "optB88-vdW": -3.13, "RPBE": -2.58}, "in_rev-vdW-DF2": {"copies_by_their_bonds": {"O to 1 Mo": 6, "O to 4 Mo": 2, "O to 5 Mo": 2}, "bonds_to_the_slab_Å": {"O–Mo": "1.68 to 2.33"}, "to_the_nearest_other_copy_Å": "2.87 to 3.29", "mean_bader_charge_e": -0.9, "work_function_eV": 6.04, "largest_move_of_a_slab_atom_Å": 0.65, "the_last_copy_is_bonded": "O to 1 Mo", "the_last_copy's_wavenumbers_cm-1": "170 181 894", "structure_Å": "O 4.59 1.35 -0.14; O 10.60 1.35 -0.14; O 0.40 5.63 1.94; O 2.76 3.33 1.92; O -2.80 8.79 1.80; O -1.23 7.24 -0.04; O 8.76 3.33 1.92; O 6.20 -0.21 1.80; O 4.77 7.25 -0.04; O 6.41 5.63 1.94"}}, {"copies": 12, "per_nm²": 11.1, "each_further_copy_eV": {"rev-vdW-DF2": -2.51, "r²SCAN+rVV10": -2.59, "optB88-vdW": -2.56, "RPBE": -1.61, "range": "0.98 eV, 42% of their mean size (0.08 eV without RPBE)", "signs": "agree"}, "mean_of_all_copies_eV": {"rev-vdW-DF2": -2.93, "r²SCAN+rVV10": -3.08, "optB88-vdW": -3.03, "RPBE": -2.42}, "in_rev-vdW-DF2": {"copies_by_their_bonds": {"O to 1 Mo": 6, "O to 5 Mo": 6}, "bonds_to_the_slab_Å": {"O–Mo": "1.69 to 2.18"}, "to_the_nearest_other_copy_Å": "2.90 to 2.91", "mean_bader_charge_e": -0.95, "work_function_eV": 5.98, "largest_move_of_a_slab_atom_Å": 0.58, "the_last_copy_is_bonded": "O to 5 Mo", "the_last_copy's_wavenumbers_cm-1": "376 395 485", "structure_Å": "O 3.10 2.82 1.92; O 1.54 4.23 -0.07; O 7.78 4.48 -0.08; O 4.54 7.24 -0.07; O -1.22 7.48 -0.08; O 6.10 5.82 1.92; O 9.19 2.91 1.92; O -2.90 8.82 1.92; O 10.54 1.23 -0.07; O 0.19 5.91 1.92; O 6.19 -0.10 1.92; O 4.78 1.48 -0.08"}}, {"copies": 14, "per_nm²": 13.0, "mean_of_all_copies_eV": {"rev-vdW-DF2": -2.89, "r²SCAN+rVV10": -3.01, "optB88-vdW": -2.99, "RPBE": -2.44}, "in_rev-vdW-DF2": {"copies_by_their_bonds": {"O to 1 Mo": 7, "O to 5 Mo": 4, "O to 2 Mo": 2, "O to 3 Mo": 1}, "bonds_to_the_slab_Å": {"O–Mo": "1.67 to 2.40"}, "to_the_nearest_other_copy_Å": "2.73 to 3.00", "mean_bader_charge_e": -0.88, "work_function_eV": 6.35, "largest_move_of_a_slab_atom_Å": 1.44, "the_last_copy_is_bonded": "O to 2 Mo", "the_last_copy's_wavenumbers_cm-1": "295 390 672", "structure_Å": "O 1.70 4.38 -0.07; O 5.30 6.82 0.44; O 0.08 5.94 1.81; O 3.15 5.90 1.83; O -1.32 7.45 -0.09; O 6.32 -0.18 1.96; O 8.82 3.11 1.81; O 10.47 1.52 -0.14; O 12.13 0.00 1.95; O 8.17 5.93 1.61; O 3.21 2.76 1.85; O -0.02 3.04 1.75; O 4.65 1.20 -0.08; O 6.05 3.76 1.58"}}, {"copies": 16, "per_nm²": 14.8, "mean_of_all_copies_eV": {"rev-vdW-DF2": -2.78, "r²SCAN+rVV10": -2.89, "optB88-vdW": -2.86, "RPBE": -2.28}, "in_rev-vdW-DF2": {"copies_by_their_bonds": {"O to 1 Mo": 10, "O to 5 Mo": 6}, "bonds_to_the_slab_Å": {"O–Mo": "1.68 to 2.19"}, "to_the_nearest_other_copy_Å": "2.77 to 2.88", "mean_bader_charge_e": -0.85, "work_function_eV": 6.82, "largest_move_of_a_slab_atom_Å": 0.53, "the_last_copy_is_bonded": "O to 1 Mo", "the_last_copy's_wavenumbers_cm-1": "217 243 842", "structure_Å": "O 4.76 1.43 -0.06; O 0.27 5.94 1.86; O 6.21 5.86 1.80; O 3.16 8.81 1.78; O -2.89 8.69 1.85; O 4.54 7.21 -0.06; O -1.24 7.41 -0.09; O 10.59 1.25 -0.06; O 7.80 4.48 -0.07; O 9.18 2.91 1.79; O 8.96 -0.15 1.70; O 6.15 3.05 1.71; O 3.08 2.87 1.77; O 1.59 4.27 -0.11; O -0.02 2.89 1.71; O 0.12 9.05 1.70"}}, {"copies": 18, "per_nm²": 16.7, "each_further_copy_eV": {"rev-vdW-DF2": -2.22, "r²SCAN+rVV10": -2.23, "optB88-vdW": -2.28, "RPBE": -1.8, "range": "0.48 eV, 23% of their mean size (0.06 eV without RPBE)", "signs": "agree"}, "mean_of_all_copies_eV": {"rev-vdW-DF2": -2.72, "r²SCAN+rVV10": -2.82, "optB88-vdW": -2.79, "RPBE": -2.23}, "in_rev-vdW-DF2": {"copies_by_their_bonds": {"O to 1 Mo": 12, "O to 5 Mo": 6}, "bonds_to_the_slab_Å": {"O–Mo": "1.68 to 2.16"}, "to_the_nearest_other_copy_Å": "2.77 to 2.80", "mean_bader_charge_e": -0.82, "work_function_eV": 7.18, "largest_move_of_a_slab_atom_Å": 0.45, "the_last_copy_is_bonded": "O to 1 Mo", "the_last_copy's_wavenumbers_cm-1": "210 241 847", "structure_Å": "O 4.75 1.47 -0.08; O 10.55 1.26 -0.08; O 7.76 4.47 -0.08; O 0.16 5.93 1.79; O 3.08 2.85 1.79; O 9.08 8.85 1.79; O -1.25 7.47 -0.08; O 9.17 2.93 1.79; O 3.16 8.93 1.79; O 3.14 0.05 1.72; O 4.55 7.26 -0.08; O 6.08 5.85 1.79; O 9.14 6.06 1.72; O 8.96 -0.13 1.72; O 6.14 3.06 1.72; O 1.55 4.26 -0.08; O -0.04 2.87 1.72; O 2.96 5.87 1.72"}}, {"copies": 19, "per_nm²": 17.6, "mean_of_all_copies_eV": {"rev-vdW-DF2": -2.63, "r²SCAN+rVV10": -2.74, "optB88-vdW": -2.72, "RPBE": -2.17}, "in_rev-vdW-DF2": {"copies_by_their_bonds": {"O to 1 Mo": 11, "O to 4 Mo": 4, "O to 5 Mo": 2, "O to 2 Mo": 1, "O to 2 Mo and 1 N": 1}, "bonds_to_the_slab_Å": {"O–Mo": "1.66 to 2.35", "O–N": "1.50"}, "to_the_nearest_other_copy_Å": "2.52 to 2.89", "copies_under_a_slab_atom": 1, "mean_bader_charge_e": -0.84, "work_function_eV": 6.84, "largest_move_of_a_slab_atom_Å": 1.7, "the_last_copy_is_bonded": "O to 2 Mo and 1 N", "the_last_copy's_wavenumbers_cm-1": "288 427 559", "structure_Å": "O 4.13 7.03 -0.18; O 7.57 4.76 -0.12; O 10.00 0.09 1.62; O 5.91 6.24 1.88; O 10.40 1.78 -0.25; O 8.91 5.84 2.11; O 9.51 8.68 2.93; O -1.83 7.93 0.09; O 2.64 5.72 1.94; O 6.64 -0.18 2.02; O 6.13 3.12 1.64; O 8.90 3.02 1.89; O -0.24 3.53 1.92; O 3.20 -0.09 1.67; O -0.17 6.19 1.67; O 3.34 2.63 1.82; O 4.98 1.18 -0.05; O 1.75 3.91 -0.06; O 0.73 1.42 0.63"}}], "denser_layers": "The search stopped once further copies bound over 3.5 eV more weakly than a lone one on PET-MAD. The last rows may lie past any real saturation.", "lower_structures": ["In rev-vdW-DF2, with 19 in the cell, a start in which one of the slab's atoms left its site ended 5.48 eV a cell lower, so that layer is at best metastable."], "whether_the_methods_agree_on_further_copies": {"margin_eV": 0.05, "on_each_member's_sign": {"agree": 7, "disagree": 0}, "on_each_pair's_order": {"agree": 17, "disagree": 1, "too_close_to_tell": 3}}, "doubts": ["Some of these results are doubtful; see the notes after them."], "notes_on_the_results": {"doubts": ["The layer of 19 had the program's warning on its electronic state: density in vacuum.", "With 19 in the cell, the vibrating copy is bonded to a light atom of the slab, which is held still. By the reduced mass that can put the bond's stretch a quarter or more too low.", "With 14, 19 in the cell, atoms of the slab move by up to 1.7 Å, which the listed structures don't show. So those energies include a lifting of atoms or a rebuilding of the face, which wasn't searched for itself. They can lie several eV a cell above the lowest, so no further copy's energy is listed between such a row and the next."]}, "run_times": ["a search for a fragment's layers with the learned potential PET-MAD (130 atoms): 7,937 s on 16 vCPUs (AMD EPYC).", "anneals by molecular dynamics, and relaxations with a learned potential, and not DFT, 10 runs (109 to 127 atoms): 39 to 139 s each on one shared H100.", "relaxations with a learned potential, and not DFT, 10 runs (109 to 127 atoms): 1 to 3 s each on one shared H100.", "rev-vdW-DF2 relaxation of a slab in our DFT code, 39 runs (108 to 127 atoms): 56 to 694 s each on 16 vCPUs (AMD EPYC, Intel Xeon).", "rev-vdW-DF2 single point on a slab in our DFT code, with a search for lower electronic states, 12 runs (108 to 127 atoms): 35 to 2,528 s each on 16 vCPUs (AMD EPYC, Intel Xeon).", "r²SCAN+rVV10 single point on a slab in our DFT code, with a search for lower electronic states, 11 runs (108 to 127 atoms): 220 to 861 s each on 16 vCPUs (AMD EPYC, Intel Xeon).", "optB88-vdW single point on a slab in our DFT code, with a search for lower electronic states, 11 runs (108 to 127 atoms): 65 to 247 s each on 16 vCPUs (AMD EPYC, Intel Xeon).", "RPBE single point on a slab in our DFT code, with a search for lower electronic states, 11 runs (108 to 127 atoms): 54 to 180 s each on 16 vCPUs (AMD EPYC, Intel Xeon).", "rev-vdW-DF2 force constants of an adsorbate by finite differences in our DFT code, 10 runs (109 to 127 atoms): 112 to 460 s each on 16 vCPUs (AMD EPYC, Intel Xeon)."]}